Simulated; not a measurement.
{"formula": "Bi2SnTe4", "space_group": "R-3m", "property": "refractive index and optical absorption", "method": {"name": "r²SCAN+rVV10 by independent particles, moved to HSE06's gap, without excitons, local fields, phonons or spin–orbit coupling", "program": "dft", "known_error": "In our test on PbTe, whose gap spin–orbit coupling nearly closes, this method falsely made it a solar cell of 28% efficiency."}, "notes": ["Local fields would lower the index and the absorption most for light polarised perpendicular to its layers. In our tests on four layered semiconductors, that index less the one within the layers was 0.2 to 0.6 too high, so a large birefringence may be half the real one, and a small one many times too small or of the wrong sign. If p, d or f levels of Bi and Te form a band edge, spin–orbit coupling mixes them, which can brighten a weak or forbidden transition, though not one that parity forbids.", "The onsets share the error of HSE06's gap. In our tests on 56 compounds of Tl, Pb or Bi, HSE06 without spin–orbit coupling missed the measured gap by 0.5 eV on average, and was usually too wide.", "Coordinates of k are in the reciprocal axes of the conventional cell.", "The remaining notes are on the crystal's structure and ground state.", "Without spin–orbit coupling, the gap in r²SCAN+rVV10 of a compound of Pb, Bi or Po can be far wider than the real one, as it is in PbTe and Bi₂Te₃.", "With spin–orbit coupling a gap in r²SCAN+rVV10 is usually too narrow, so it needn't be nearer the real one than the gap without."], "caution": "Some of these results are doubtful; see the notes after them.", "structure": {"cell": {"a": 4.416, "c": 42.382}, "sites": [["Bi", "6c", 0, 0, 0.4253], ["Sn", "3a", 0, 0, 0], ["Te", "6c", 0, 0, 0.132], ["Te", "6c", 0, 0, 0.2897]], "relaxed_in": "r²SCAN+rVV10", "starting_structure": "a calculated one from the Materials Project"}, "values": {"refractive_index_at_long_wavelengths": 5.44, "electronic_permittivity": 29.6, "refractive_index_at_589_nm": 5.07, "refractive_index_at_589_nm_by_polarisation": {"across c": 4.94, "along c": 5.32}, "birefringence_at_long_wavelengths": 0.259, "birefringence_at_589_nm": 0.381, "abbe_number": null, "onset_of_direct_absorption_at_1_per_μm_eV": 1.01, "onset_above_band_gap_eV": 0.18, "onset_of_direct_absorption_at_10_per_μm_eV": 1.17, "direct_absorption_at_589_nm_per_μm": 100, "efficiency_of_an_ideal_solar_cell_0.5_μm_thick_by_direct_absorption_percent": 24.2}, "ground_state": {"method": "r²SCAN+rVV10", "program": "dft", "energy_above_hull_meV_per_atom": 0, "magnetic_order": "none"}, "notes_on_the_results": {"notes": ["Spin–orbit coupling takes much of HSE06's gap, so this spectrum, which lacks it, may be far from the real one.", "Every transition is moved up by 0.14 eV, which makes the least direct gap 0.84 eV, as in HSE06. That is also its band gap, to within 0.02 eV.", "The transition across r²SCAN+rVV10's least direct gap, at the zone-boundary point k = (0, 0, 1.5), is weak: its Kane energy 2|p|²/m is 0.59 eV, as a mean over polarisations (0.00 across c and 1.8 along c). The first transition at that point whose mean Kane energy is 1 eV or more lies 0.23 eV higher.", "The polarisations' onsets lie close together: their spread, from where one reaches 1 per μm to where all do, is 0.02 eV.", "Up to 8 eV, the mean ε₂, smoothed, has peaks of 59 at 1.9 eV and 6.1 at 7.1 eV.", "Light of 589 nm lies above the direct gap, so the index there is the real part of a complex one, which we haven't tested and which can change fast with the wavelength. The mean index doesn't rise from 656 nm to 486, where it is 6.68 and 4.05, so it has no Abbe number.", "Sunlight (AM1.5G) offers 52.9 mA/cm² above the band gap of 0.83 eV, of which a film 500 nm thick on a mirror, with no reflection at its front, absorbs 48.4. With only the radiative loss of a perfect absorber with that gap, a film's efficiency would be 24.2%.", "Spin–orbit coupling, which is left out, leaves little or no band gap, and may move the onsets too. A solar cell's efficiency could be far from this one.", "The remaining notes are on the crystal's structure and ground state.", "Learned potentials relaxed some other structures of this formula and put them higher, and DFT didn't calculate them, so one may still be lower."]}, "run_times": {"this_property": ["HSE06 single point with band energies (7 atoms, 100 k-points, bands at 7 k-points): 39 s on 16 vCPUs (Intel Xeon).", "r²SCAN+rVV10 single point with independent-particle optics, 2 runs (7 atoms, 128 k-points): 29 s (1 k-point for the optics, 13 empty bands) and 7.4 min (42 empty bands) on 4 vCPUs (AMD EPYC).", "Together these used 42 vCPU-minutes."]}}